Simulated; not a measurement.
{"step": "AlH(CH3)2* → Al(CH3)2* + H*", "face": "RuAl(100)", "about": "Part of a network of reactions for the thermal atomic layer deposition of RuAl on itself. The slab was cut from the crystal at rev-vdW-DF2's lattice (a = 2.993 Å), and is 8.8 Å thick, with its lowest 57% of atoms held and Al outermost. In rev-vdW-DF2 it had the lowest surface energy of 8 endings of 5 low-index faces that aren't polar, each in its smallest cell, at chemical potentials midway between those of the film's equilibria with its two neighbouring solids. In rev-vdW-DF2's tests of this slab with Cl, CO and an adatom, a finer k-mesh than the energies' moved an energy of adsorption by up to 0.02 eV (0.9%), a wider cell (where the site was the same) by 0.02 eV (0.9%), and more held layers by 0.02 eV (1.2%), where the percentages are of those energies' mean size.", "method": "Plane-wave PAW DFT in our DFT code. rev-vdW-DF2 made the structures and vibrations, from starts that learned potentials proposed, and r²SCAN+rVV10, optB88-vdW and RPBE are single points on those structures. optB88-vdW is close kin to rev-vdW-DF2, so their agreement shows little, and RPBE has no dispersion, so it binds large fragments too weakly. A star marks what is adsorbed. Each fragment is alone in its cell on a clean face, where a film that grows is crowded and rough. Energies are electronic, with no zero-point energy unless they say so. The slab is Al48Ru36, with its lowest 48 atoms held, in a cell of 1.07 nm² by 25 Å, with a dipole correction. Its k-mesh is 2×2 shifted for structures and 3×3 for energies, which are extrapolated from a Gaussian smearing of 0.2 eV. Each energy had a search for lower electronic states. rev-vdW-DF2's also tested for a magnet, and the other methods have spin only where it found one. Wavenumbers are with the slab held still, so by the reduced mass the stretch of a bond to one of its atoms is too low, by up to about half where that atom is much the lighter. Reactants and products are each at their lowest found, and apart, from runs that aren't among those timed here. For a metal complex that any cycle doses, a whole silane, H2, O2, O3 and N2O, that is only among the forms in which it lands from the gas. Free molecules and solids were relaxed in rev-vdW-DF2 too, in cells and meshes of their own, and each method has one cutoff for them and the slab. Atoms count as bonded within 1.22 times the sum of their covalent radii plus 0.1 Å, and hollows of different stacking aren't told apart.", "search": "The learned potential PET-MAD began 18 scans and 40 guesses with the bonds half made, and refined the lowest, which it also tried at 24 other places. Another learned potential climbed from 32 copies of the lowest tops. DFT tried 2 of the lowest paths, and a lower one may exist. Moves between sites and conformers are taken to be faster than the step. One calculator jumped between all these structures, which is the likely cause of any warning on its trajectory's energy.", "known_errors": ["Against 15 barriers of small molecules on Ru, Rh, Ir and NiAl, derived from measurements (three are those of functionals that match molecular beams, one of them RPBE), the mean absolute error was 0.41 eV (46% of the mean size) in rev-vdW-DF2, 0.50 (55%) in r²SCAN+rVV10, 0.35 (39%) in optB88-vdW and 0.16 (18%) in RPBE. On average rev-vdW-DF2 put the 7 from the gas 0.56 eV (77%) too low, the 5 splittings on the surface 0.29 eV (31%) too low and the 3 recombinations 0.28 eV (22%) too high. In rev-vdW-DF2, 29 differences between them of over 0.2 eV (0.87 on average) were 58% off, and 86% had the right sign. So rev-vdW-DF2 missed our pass mark (0.2 eV and 25%, with differences under 50% off and 85% right in sign). RPBE met it. Trends between faces are barely tested. No measured case had a halogen, a precursor or a large ligand, or was on Mo or a silicide.", "In all 26 whole reactions that were checked against tabulated enthalpies (of metal halides, carbonyls and RuO₄), all four methods put the way from the gaseous precursor to the film too far uphill, by a mean 1.6 to 1.9 eV a molecule (47% to 57% of the mean size). Their spread doesn't show this error, and how it's shared among the steps is unknown.", "A random 162 steps were searched again on PET-MAD alone, about three times as hard and from another seed. In rev-vdW-DF2 its top was over 0.1 eV lower (about 14% of a typical barrier) in 24, and that much higher in 11. Only 10 of the lower ones were converged saddles that lead to the products, and those were at most 0.5 eV lower.", "As a test of the program alone, VASP made r²SCAN+rVV10 single points on the same structures for 1099 steps of smaller fragments without spin. Its barriers differed from our DFT code's by a mean 0.004 eV (0.6% of their mean size), and by at most 0.03."], "outcome": "The top is a saddle that was converged on DFT's forces, with a negative curvature along its mode. DFT relaxations from its two sides gave the structures before and after it. Those could stop at 0.05 eV/Å, so either may be a shelf and no true minimum.", "top_above_the_reactants_eV": {"rev-vdW-DF2": 1.08, "r²SCAN+rVV10": 1.28, "optB88-vdW": 1.05, "RPBE": 1.0, "range": "0.28 eV, 25% of their mean size (0.23 eV without RPBE)"}, "top_above_the_free_molecule_eV": {"rev-vdW-DF2": -0.91, "r²SCAN+rVV10": -0.96, "optB88-vdW": -0.92, "RPBE": -0.28, "range": "0.68 eV, 89% of their mean size (0.05 eV without RPBE)", "signs": "agree"}, "reaction_energy_eV": {"rev-vdW-DF2": 0.85, "r²SCAN+rVV10": 1.06, "optB88-vdW": 0.81, "RPBE": 0.76, "range": "0.30 eV, 34% of their mean size (0.25 eV without RPBE)", "signs": "agree"}, "rates": {"about": "By transition-state theory, at kT/h over the highest in free energy of the top and the two sides, with no tunnelling, diffusion or count of equivalent paths. Where two fragments meet, a constant is per site, and is to be multiplied by both coverages. The adsorbate's atoms vibrate harmonically on a rigid slab, with imaginary modes and those under 50 cm⁻¹ raised to that, which understates the entropy of what is loosely bound.", "°C": [200, 300, 400], "forward": {"rev-vdW-DF2_zero_point_change_to_the_top_eV": -0.09, "rev-vdW-DF2_prefactor_over_the_top_at_300_°C_per_s": "3.1e+13", "log10_rate_constant_per_s": {"rev-vdW-DF2": [2.9, 4.8, 6.2], "r²SCAN+rVV10": [0.8, 3.1, 4.7], "optB88-vdW": [3.2, 5.1, 6.4], "RPBE": [3.8, 5.6, 6.8], "range": [3.0, 2.5, 2.1], "range_without_RPBE": [2.4, 2.0, 1.7]}}, "backward": {"rev-vdW-DF2_zero_point_change_to_the_top_eV": -0.05, "rev-vdW-DF2_prefactor_over_the_top_at_300_°C_per_s": "7.4e+12", "log10_rate_constant_per_s": {"rev-vdW-DF2": [10.9, 11.3, 11.6], "r²SCAN+rVV10": [11.0, 11.4, 11.6], "optB88-vdW": [10.8, 11.2, 11.5], "RPBE": [10.8, 11.2, 11.5], "range": [0.2, 0.2, 0.1], "range_without_RPBE": [0.2, 0.2, 0.1]}}, "from_the_gas": {"about": "Of an ideal gas that is trapped at every collision, and then either leaves or takes this step, on 15 sites a nm².", "collisions_per_site_and_s_at_10_Pa": [11000.0, 9600.0, 8900.0], "log10_chance_per_collision": {"rev-vdW-DF2": [0.0, 0.0, 0.0], "r²SCAN+rVV10": [0.0, 0.0, 0.0], "optB88-vdW": [0.0, 0.0, 0.0], "RPBE": [-2.0, -2.4, -2.7], "range": [2.0, 2.4, 2.7], "range_without_RPBE": [0.0, 0.0, 0.0]}}}, "in_rev-vdW-DF2": {"apart": {"AlH(CH3)2*": "Al to 4 Al and 1 Ru; C to 1 Al; H to 1 Al", "Al(CH3)2*": "Al to 4 Al and 1 Ru; C to 1 Al", "H*": "H to 1 Al"}, "along_the_path": {"before": {"eV_against_the_top_on_the_structures_mesh": -1.09, "parting_Al1–H10_Å": 1.76, "bonded": "Al to 4 Al and 1 Ru; C to 1 Al; H to 1 Al"}, "top": {"eV_against_the_top_on_the_structures_mesh": 0.0, "parting_Al1–H10_Å": 3.69, "bonded": "Al to 4 Al and 1 Ru; C to 1 Al; H to 1 Al"}, "after": {"eV_against_the_top_on_the_structures_mesh": -0.28, "parting_Al1–H10_Å": 4.85, "bonded": "Al to 4 Al and 1 Ru; C to 1 Al; H to 1 Al"}}, "at_the_top": {"bonds_to_the_slab_Å": {"Al1–Ru(s)": [2.46], "Al1–Al(s)": [2.6, 2.84, 2.87, 3.0], "C6–Al(s)": [2.32], "H10–Al(s)": [1.76]}, "own_bonds_Å": {"Al1–C2": 1.98, "Al1–C6": 2.1}, "bader_charge_e": -0.41, "bader_charges_e": {"Al1": 1.96, "C2": -0.71, "C6": -0.86}, "work_function_eV": {"clean": 3.36, "with_it": 3.55}, "d_band_centre_of_the_bonded_atoms_when_clean_eV": -1.24, "largest_move_of_a_slab_atom_Å": 0.53, "wavenumbers_cm-1": "271i 58 71 80 113 170 190 216 219 278 455 522 592 614 623 625 673 1175 1205 1232 1373 1386 1394 1395 2897 2920 2942 2981 2987 2995", "structure_Å": "Al1 0.00 0.00 1.72; C2 0.12 -1.14 3.33; H3 0.98 -0.84 3.95; H4 -0.78 -1.05 3.95; H5 0.25 -2.21 3.09; C6 -0.40 1.89 2.53; H7 0.50 1.94 3.17; H8 -1.27 1.63 3.16; H9 -0.58 2.95 2.24; H10 3.60 -0.78 1.57; Ru(s) 0.04 -0.19 -0.73; Al(s) -0.47 2.06 0.21; Al(s) 2.34 0.17 0.13; Al(s) -2.24 -0.65 0.04; Al(s) 0.47 -2.43 0.02; Al(s) 4.46 -1.40 0.16"}}, "run_times": ["a search for a fragment's poses with the learned potential PET-MAD (94 atoms): 849 s on 16 vCPUs (AMD EPYC).", "a search for a step's saddles with the learned potential PET-MAD (94 atoms): 1,784 s on 16 vCPUs (AMD EPYC).", "rev-vdW-DF2 search for a saddle and its ends in our DFT code, with the learned potential PET-MAD choosing the steps (94 atoms): 1,987 s on 16 vCPUs (AMD EPYC).", "rev-vdW-DF2 relaxation of a slab in our DFT code (84 atoms): 28 s on 16 vCPUs (AMD EPYC).", "rev-vdW-DF2 single point on a slab in our DFT code, with a search for lower electronic states, 3 runs (84 to 94 atoms): 19 to 274 s each on 16 vCPUs (AMD EPYC).", "r²SCAN+rVV10 single point on a slab in our DFT code, with a search for lower electronic states, 2 runs (84 to 94 atoms): 89 to 186 s each on 16 vCPUs (AMD EPYC).", "optB88-vdW single point on a slab in our DFT code, with a search for lower electronic states, 2 runs (84 to 94 atoms): 42 to 43 s each on 16 vCPUs (AMD EPYC).", "RPBE single point on a slab in our DFT code, with a search for lower electronic states, 2 runs (84 to 94 atoms): 21 to 47 s each on 16 vCPUs (AMD EPYC).", "searches for saddles and their ends with a learned potential, and not DFT (94 atoms): 6 s on one shared H100.", "rev-vdW-DF2 force constants of an adsorbate by finite differences in our DFT code, 2 runs (94 atoms): 480 to 523 s each on 16 vCPUs (AMD EPYC, Intel Xeon)."]}